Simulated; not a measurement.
{"formula": "Sr2CoAsN", "space_group": "P4/mmm", "property": "optical response and colour of a metal", "method": {"name": "r²SCAN", "program": "dft", "known_error": "In our tests on 21 metals, its reflectance near 633 nm missed the measured one by 4 percentage points in the median, but by 19 to 28 in copper, TiN and AuAl₂, and in an earlier test by 38 in VN."}, "notes": ["The spectrum is that of independent particles, without local fields or spin–orbit coupling. The free electrons' damping isn't calculated, but taken as 0.1 eV. The transitions between bands are smeared by 0.1 eV, and their lifetimes, which would smooth peaks and dips, are left out.", "A reflectance is a flat surface's at normal incidence, and the colour is that of its mirror reflection in daylight. They and ε are means over polarisations. The film is free-standing and has that mean ε, and the sunlight is AM1.5G. The sphere is far smaller than the wavelength, and a value for a range is a mean over photon energy. The dip is the lowest clear local minimum from 390 to 750 nm, and its place is only rough.", "These are the figures of the magnetic order that is given, and can change much with that order. The plasma energy and colour can be far off if the moments are false.", "The lowest plasmon is taken as the first energy at which ε₁ rises through zero with an ε₂ under 2, or under 5 if that zero is sharp. The strongest peak of energy loss can lie far higher. Over 8 eV ε₁ often grazes zero, so the plasmon can be many eV wide, and another zero could have counted. Its energy hasn't been tested against measurement.", "The remaining notes are on the crystal's structure and ground state.", "r²SCAN can give a metal moments that are too large, or that the real one lacks, and can choose the wrong order.", "r²SCAN puts the magnetic metals Cr, Fe and Co too low in energy beside many of their compounds, so this crystal's energy above the hull may be too high."], "structure": {"cell": {"a": 5.475, "c": 3.56}, "sites": [["Sr", "2e", 0, 0.5, 0.5], ["Co", "1a", 0, 0, 0], ["As", "1c", 0.5, 0.5, 0], ["N", "1b", 0, 0, 0.5]], "relaxed_in": "r²SCAN", "starting_structure": "a calculated one from the Alexandria database"}, "values": {"unscreened_plasma_energy_of_free_electrons_eV": 2.93, "least_unscreened_plasma_energy_over_polarisations_eV": 1.88, "polarisation_of_plasmon_and_onset": "along c", "lowest_plasmon_eV": 9.91, "interband_onset_eV": null, "reflectance_percent": {"450 nm": 39, "550 nm": 33, "633 nm": 30, "650 nm": 29}, "permittivity_at_633_nm": {"ε1": 6.3, "ε2": 7.1}, "dip_in_reflectance": {"wavelength_nm": 720, "reflectance_percent": 27}, "interband_ε2": {"0.5 eV": 8.4, "0.75 eV": 2.9, "1 eV": 3.7, "1.25 eV": 4.8, "1.5 eV": 6.7, "2 eV": 7.2, "3 eV": 7.0, "5 eV": 6.5}, "colour_CIELAB": {"L*": 64, "a*": -1, "b*": -6, "C*": 7}, "sunlight_absorbed_by_an_opaque_piece_percent": 64, "daylight_through_a_10_nm_film_percent": 46, "width_of_hyperbolic_range_eV": 0.34, "absorption_of_a_small_sphere_in_water_um2_per_um3": {"400 to 700 nm": 15, "700 to 1350 nm": 9.1}, "mean_interband_ε2_from_800_to_2500_nm": 4.8}, "ground_state": {"method": "r²SCAN", "program": "dft", "energy_above_hull_meV_per_atom": 61, "magnetic_order": "antiferromagnetic"}, "notes_on_the_results": {"notes": ["The free electrons' plasma energy is 2.93 eV (1.9 across c and 4.3 along c). The plasmon is given for light polarised along c, where the crystal conducts best. That polarisation's ε₁ first rises through zero at 1.41 eV, but with an ε₂ of 5.9 that is too damped to count as a plasmon. The lowest zero that is sharp, or has little loss, is the plasmon at 9.91 eV.", "Up to 8 eV, the mean ε₂ of the transitions between bands has a local peak of 8.0 at 2.3 eV. For light polarised along c, the ε₂ of the transitions between bands is already over 1 at 0.3 eV, the lowest energy that is looked at, so no onset is given. A clear window, in which it stays under 1 just above the plasmon, is looked for only where the plasmon lies under 5 eV.", "At 633 nm, by axis, ε is 6.1 + 4.6i across c and 6.7 + 12i along c. Depending on the polarisation, it reflects 25% across c and 40% along c, a contrast of 15 points.", "Between 0.5 and 5 eV, a small sphere of it in water absorbs with its most prominent peak at 3.64 eV, where its cross-section for each volume is 41 μm² per μm³ and ε is −0.35 + 3.5i for the polarisation that absorbs most. The sphere's plasmon needs ε₁ near −3.5 and a small ε₂.", "From 0.82 eV to 1.16 eV the crystal is hyperbolic: ε₁ is negative for one polarisation and positive for another, and in both larger in size than ε₂. The loss matters least at 1.10 eV, where ε is 6.9 + 4.4i across c and −7.3 + 4.4i along c. Its lower end is set by the positive ε₁, and just beyond it ε is 4.0 + 4.1i across c. Its upper end is set by the negative ε₁, and just beyond it ε is −4.7 + 4.9i along c."]}, "run_times": {"this_property": ["r²SCAN single point with independent-particle optics (10 atoms, 512 k-points, 149 bands, k·p interpolation between the k-points, spin-polarised): 2.0 min on 16 vCPUs (Intel Xeon)."]}}